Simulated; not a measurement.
{"formula": "BaZn2(PO4)2", "space_group": "P2_1/c", "property": "large polarons", "method": {"name": "r²SCAN, by Fröhlich's model and Feynman's solution of it, from the band masses, the Born charges and the vibrations at Γ", "program": "dft", "known_error": "In our tests on six simple semiconductors and halides, the electrons' coupling lay within 20% of the value that follows from measurements in five (listed by Devreese, arXiv:cond-mat/0004497) and was half of it in CuCl (whose measured phonon we took from memory), and holes, edges of d or f bands and compounds of Pb, Bi or Po weren't tested."}, "notes": ["Masses are in electron masses, at the polar phonons' energy from each band edge, and α is the Fröhlich coupling. The model leaves out short-range forces, which can trap a carrier whatever its α.", "Here k is in the reciprocal vectors of the cell that is given.", "The remaining notes are on the crystal's structure and ground state.", "The gap in r²SCAN is typically 20 to 30% too narrow, by our tests."], "caution": "Some of these results are doubtful; see the notes after them.", "structure": {"cell": {"a": 8.594, "b": 9.773, "c": 9.141, "beta": 91.41}, "sites": [["Ba", "4e", 0.2466, 0.0843, 0.1041], ["Zn", "4e", 0.085, 0.6814, 0.0586], ["Zn", "4e", 0.4271, 0.0745, 0.7102], ["P", "4e", 0.0578, 0.0888, 0.742], ["P", "4e", 0.4528, 0.7029, 0.0734], ["O", "4e", 0.0058, 0.0513, 0.3076], ["O", "4e", 0.045, 0.6328, 0.6294], ["O", "4e", 0.0521, 0.1921, 0.6159], ["O", "4e", 0.226, 0.0799, 0.8042], ["O", "4e", 0.297, 0.6528, 0.0096], ["O", "4e", 0.4216, 0.1933, 0.5443], ["O", "4e", 0.4446, 0.6462, 0.6237], ["O", "4e", 0.4947, 0.1111, 0.2962]], "relaxed_in": "r²SCAN", "starting_structure": "a measured one from the Crystallography Open Database"}, "values": {"electron_frohlich_coupling": 3.12, "electron_polaron_binding_meV": 150, "electron_polaron_mass_m_e": 0.96, "hole_frohlich_coupling": 24.1, "hole_polaron_binding_meV": null, "hole_polaron_mass_m_e": null, "mean_longitudinal_polar_phonon_meV": 46}, "ground_state": {"method": "r²SCAN", "program": "dft", "energy_above_hull_meV_per_atom": 0, "magnetic_order": "none"}, "notes_on_the_results": {"notes": ["ε∞ is 2.64 and ε₀ is 7.02, and 1/ε∞ − 1/ε₀, as a mean over directions, is 0.237. The longitudinal polar modes that screen most lie between 16 and 140 meV. One mean stands for them only roughly.", "Electrons, at Γ: the conductivity mass is 0.50, and α uses ⟨√m⟩² = 0.50. Summed over the polar modes, α is 3.12, and with a mean phonon of 46 meV the length √(ħ/2mω) is 12.9 Å. The polaron is bound by 150 meV, and its mass is 0.96.", "Holes, at the zone-boundary point k = (0, 0.5, 0): the conductivity mass is 25, and α uses ⟨√m⟩² = 30, over 2 bands. Summed over the polar modes, α is 24.07, and with a mean phonon of 46 meV the length √(ħ/2mω) is 1.7 Å. The polaron is bound by 2960 meV, and its mass is 200000. The bands' mixing, which is left out, would make the polaron heavier. By direction and band, the masses run from about 8.6 to 110 or more, so one mass stands for them only roughly. The polaron's binding and mass count as no value, since so strongly coupled a carrier may well trap itself and hop, which a large polaron's model doesn't describe."]}, "run_times": {"this_property": ["r²SCAN DFPT Γ-point phonons, permittivity and Born charges with their ground state (52 atoms, 16 k-points, further k-points of its own for the field's response): 4.6 min on 16 vCPUs (AMD EPYC).", "r²SCAN single point with band energies, 2 runs (52 atoms, 16 k-points, bands at 105 k-points): 44 to 49 s each on 16 vCPUs (AMD EPYC).", "Together these used 98 vCPU-minutes."]}}